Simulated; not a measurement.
{"formula": "Cs2UO4", "space_group": "I4/mmm", "property": "Seebeck coefficient against doping and temperature", "of": {"carriers": "holes"}, "method": {"name": "Boltzmann equation at a constant relaxation time, on HSE06's bands with spin–orbit coupling, as our own script fitted them to its levels and r²SCAN's", "program": "The DFT code and BoltzTraP2 26.3.1", "known_error": "In our only tests with gaps over 1 eV in r²SCAN, on three oxides and TiCoSb, whose gaps reach 2.2 eV, it fell short of all 14 measured coefficients, typically by a third."}, "notes": ["BoltzTraP2 interpolated the bands from 87 k-points that symmetry leaves distinct, and misses further points near the edges by about 1 meV.", "Each mass is that of one parabolic band with as many holes and the same conductivity or Seebeck coefficient.", "The values without an axis are for grains of all orientations side by side.", "While one sign of carrier conducts, the coefficient depends on how the relaxation time changes with energy, and not on its length. The second set of values has scattering in proportion to the density of states, which in doped crystals missed measurements by more, nearly always falling short, and sometimes had the wrong sign.", "Doping only moves the Fermi level in the static crystal's bands, which is crude at 10²¹ per cm³. Phonon drag and polarons are left out, and whether the crystal can be so doped or so heated isn't calculated.", "The remaining notes are on the crystal's structure and ground state.", "Where empty 5f levels set the gap, that in r²SCAN can be far narrower than a hybrid functional's, and we haven't tested it against measurement.", "With spin–orbit coupling a gap in r²SCAN is usually too narrow, so it needn't be nearer the real one than the gap without."], "caution": "Some of these results are doubtful; see the notes after them.", "structure": {"cell": {"a": 4.404, "c": 14.974}, "sites": [["Cs", "4e", 0, 0, 0.3445], ["U", "2a", 0, 0, 0], ["O", "4c", 0, 0.5, 0], ["O", "4e", 0, 0, 0.1284]], "relaxed_in": "r²SCAN", "starting_structure": "a calculated one from the Materials Project"}, "values": {"net_doping_per_cm3": [1e+18, 1e+19, 1e+20, 1e+21], "seebeck_coefficient_microvolt_per_K": {"300 K": [546, 350, 171, 77], "600 K": [668, 471, 281, 126], "900 K": [732, 534, 339, 159]}, "seebeck_coefficient_with_scattering_by_density_of_states_microvolt_per_K": {"300 K": [483, 287, 110, 46], "600 K": [584, 387, 199, 83], "900 K": [654, 457, 265, 114]}, "seebeck_coefficient_by_axis_microvolt_per_K": {"a": {"300 K": [552, 356, 180, 86], "600 K": [685, 488, 298, 135], "900 K": [747, 549, 353, 168]}, "c": {"300 K": [532, 335, 149, 23], "600 K": [613, 415, 221, 57], "900 K": [660, 462, 266, 85]}}, "conductivity_over_relaxation_time_1e18_per_ohm_m_s": {"300 K": [0.018, 0.18, 1.8, 16], "600 K": [0.017, 0.17, 1.7, 16], "900 K": [0.016, 0.16, 1.6, 15]}, "conductivity_over_relaxation_time_by_axis_1e18_per_ohm_m_s": {"a": {"300 K": [0.019, 0.19, 1.9, 21], "600 K": [0.019, 0.19, 1.9, 21], "900 K": [0.02, 0.2, 2.0, 21]}, "c": {"300 K": [0.017, 0.17, 1.5, 6.7], "600 K": [0.012, 0.12, 1.1, 5.8], "900 K": [0.0082, 0.082, 0.77, 4.9]}}, "fermi_level_below_the_valence_band_top_eV": {"300 K": [-0.1, -0.04, 0.04, 0.19], "600 K": [-0.26, -0.14, -0.01, 0.17], "900 K": [-0.45, -0.27, -0.08, 0.14]}, "conductivity_mass_in_electron_masses": {"300 K": [1.5, 1.5, 1.6, 1.8], "600 K": [1.7, 1.7, 1.7, 1.8], "900 K": [1.8, 1.8, 1.8, 1.8]}, "seebeck_mass_in_electron_masses": {"300 K": [1.5, 1.5, 1.6, 2.7], "600 K": [1.9, 1.9, 2.0, 2.4], "900 K": [2.1, 2.1, 2.1, 2.2]}, "highest_power_factor_over_relaxation_time_1e10_W_per_m_K2_s": {"300 K": 9.4, "600 K": 25, "900 K": 39}, "doping_at_that_power_factor_per_cm3": {"300 K": 1e+21, "600 K": 1e+21, "900 K": 1e+21}, "seebeck_coefficient_at_that_power_factor_microvolt_per_K": {"300 K": 79, "600 K": 128, "900 K": 159}, "with_a_coefficient_of_at_least_100_microvolt_per_K": {"highest_power_factor_over_relaxation_time_1e10_W_per_m_K2_s": {"300 K": 7.9}, "doping_at_that_power_factor_per_cm3": {"300 K": 5e+20}, "seebeck_coefficient_at_that_power_factor_microvolt_per_K": {"300 K": 101}}, "gap_of_these_bands_eV": 3.0}, "ground_state": {"method": "r²SCAN", "program": "dft", "energy_above_hull_meV_per_atom": 0, "magnetic_order": "none"}, "notes_on_the_results": {"notes": ["The bands are r²SCAN's, corrected by a fit to HSE06's own levels at 43 k-points. Near the edges the fit misses a point that is left out of it by about 6 meV, on average.", "The bands have a gap of 3.00 eV, against a gap of 1.54 eV in r²SCAN with spin–orbit coupling. HSE06 places f bands only roughly, so these results would be unreliable if the narrow f bands of U lay near a band edge, which this calculation doesn't tell.", "Within 0.3 eV of their top, the valence bands have maxima at the zone-boundary point k = (0, 0, 1) (one valley) and at the zone-boundary point k = (0, 0, 1) (one valley, 0.13 eV lower). Here k is in the reciprocal axes of the conventional cell. Valleys with a barrier of under 15 meV between them count as one.", "The highest power factor is sought among the dopings of 10¹⁷ to 10²¹ per cm³ that give the coefficient the carriers' own sign, and leave the Fermi level within 0.5 eV of the gap. At 900 K it is still rising at one of those limits. At 300 K its coefficient is under 100 μV/K in size, so the carriers' own conduction of heat would leave a poor thermoelectric."]}, "run_times": {"this_property": ["r²SCAN+SOC single point with band energies, 2 runs (7 atoms, 75 k-points): 10 s (bands at 38 k-points) and 13 s (bands at 76 k-points) on 16 vCPUs (AMD EPYC).", "r²SCAN+SOC single point with band energies, 2 runs (7 atoms, 75 k-points): 12 s (bands at 12 k-points) and 12 s (bands at 13 k-points) on 4 vCPUs (AMD EPYC).", "Gaussian-process model of a hybrid's correction to the bands, 3 runs: 1 s each on 4 vCPUs, summing to 3 s.", "HSE06+SOC single point with band energies, 2 runs (7 atoms, 75 k-points, light settings): 5.6 min (bands at 13 k-points) and 8.0 min (bands at 18 k-points) on 16 vCPUs (AMD EPYC).", "BoltzTraP2, band interpolation and Boltzmann transport (7 atoms, 7 bands, 87 irreducible k-points): 4 s on 4 vCPUs (Intel Xeon).", "BoltzTraP2, band interpolation and search for valleys (7 atoms, 7 bands, 87 irreducible k-points): 2 s on 4 vCPUs (Intel Xeon).", "Together these used 3.8 vCPU-hours."]}}